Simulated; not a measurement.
{"formula": "InCrF5", "space_group": "Immm", "property": "lattice thermal conductivity", "of": {"temperature_K": 300}, "method": {"name": "harmonic phonons by finite displacements in r²SCAN+U", "program": "Our DFT code for the forces and phonopy 4.13 for the interpolation, with our own scripts for the force constants and sums", "known_error": "In our tests of r²SCAN, 11 of 136 crystals with a measured structure had an imaginary mode, and in 7 crystals whose lowest mode was at 20i to 73i cm⁻¹, VASP's lay within 9 cm⁻¹ of it."}, "notes": ["Its magnetic state has less symmetry than its space group, as has any distortion that comes with it, which can split modes, and where it makes two kinds of one named point, the softer is listed.", "Wavevectors q are in the reciprocal axes of the conventional cell.", "The remaining notes are on the crystal's structure and ground state.", "In our tests on five chlorides and bromides, the gap in r²SCAN with a U was up to 1.5 eV too narrow. We have tested no fluoride, whose gap may be several eV too narrow.", "r²SCAN+U can choose the wrong magnetic order, or give one to a crystal that really has none."], "structure": {"cell": {"a": 4.028, "b": 6.583, "c": 8.017}, "sites": [["In", "2a", 0, 0, 0], ["Cr", "2c", 0.5, 0.5, 0], ["F", "2b", 0, 0.5, 0.5], ["F", "4g", 0, 0.3137, 0], ["F", "4i", 0, 0, 0.2594]], "relaxed_in": "r²SCAN+U (U = 1 eV on Cr)", "starting_structure": "a calculated one from the Alexandria database"}, "values": {"conductivity_W_per_m_K": null}, "ground_state": {"method": "r²SCAN+U", "program": "our DFT code", "energy_above_hull_meV_per_atom": 133, "magnetic_order": "antiferromagnetic"}, "notes_on_the_results": {"notes": ["No conductivity was calculated, since the Boltzmann equation needs every phonon to be real.", "There are imaginary modes at 6 of the 6 wavevectors that were calculated. The lowest calculated mode is 181i cm⁻¹ at q = (0, 1/2, 1/2). It has 96% of its kinetic energy on F, and moves the atoms mostly along a. F moves furthest. So the crystal would distort at 0 K, unless zero-point motion prevents it. Heat can make such a structure stable, which harmonic phonons can't show."]}, "run_times": {"this_property": ["Our DFT code, r²SCAN+U single point, 71 runs (spin-polarised): from 8 s (14 atoms, 128 k-points) to 2.2 min (28 atoms, 64 k-points) on 16 vCPUs, summing to 47 min.", "Our DFT code, PBEsol+U single point, 4 runs (14 atoms, spin-polarised): from 8 s to 13 s (both of those: 45 k-points) on 4 vCPUs (Intel Xeon), summing to 37 s.", "Our DFT code, PBEsol+U single point (14 atoms, 175 k-points, spin-polarised): 9 s on 16 vCPUs (AMD EPYC).", "Our DFT code, PBEsol+U search for the lowest filling of the orbitals, 2 runs (14 atoms, spin-polarised, light settings): 5 s (12 k-points) and 10 s (18 k-points) on 4 vCPUs (Intel Xeon).", "Our DFT code, PBEsol+U relaxation, 2 runs (14 atoms, 45 k-points, spin-polarised): 5 s (2 steps) and 14 s (10 steps) on 16 vCPUs.", "Our DFT code, PBEsol+U single point with band energies, 2 runs (14 atoms, 175 k-points, spin-polarised): 6 s (bands at 15 k-points) and 12 s (bands at 107 k-points) on 16 vCPUs (AMD EPYC).", "Our DFT code, PBEsol+U DFPT permittivity and Born charges with their ground state (14 atoms, 75 k-points, further k-points of its own for the field's response, spin-polarised): 17 s on 16 vCPUs (AMD EPYC).", "phonopy, phonon spectrum and thermal properties from given force constants (7 atoms): 6 s on 4 vCPUs (AMD EPYC).", "phonopy, phonon density of states from given force constants (7 atoms): 4 s on 4 vCPUs (AMD EPYC).", "Together these used 13 vCPU-hours."]}}